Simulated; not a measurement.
{"formula": "ZnNpF6·3H2O", "space_group": "C2/c", "property": "relaxed structure and formation energy", "method": {"name": "r²SCAN+U (U = 1 eV on Np)", "program": "dft", "known_error": "On 18 oxides and halides of Np and Pu in our tests, each left out of the fit of its elements' energies, it missed measured formation enthalpies by 0.04 eV per atom on average, but, partly against estimated enthalpies, it put some halides 0.05 to 0.27 too low."}, "notes": ["The values with spin–orbit coupling rest on a further run, with no atom moved and the spins started along c. All the others leave it out.", "The hull is built from a list of measured and predicted phases of these elements, in the same method. Most of those were relaxed by a learned potential and then loosely by DFT, which in a few left the potential's cell as it was.", "The energies of the metals with a U, and of O₂, F₂ and Cl₂, each have a shift that is fitted to measured formation enthalpies.", "In our tests on halides, partly against estimated enthalpies, the method favoured trivalent Np too much, by up to 0.25 eV per atom, which bears on the energy above the hull.", "The formation energy leaves out zero-point energy, which matters with so much hydrogen.", "A label such as O1 counts that element's sites, in the structure's order.", "Our list of phases has no other structure of this formula, so none was compared.", "The moments on neptunium are the spins alone, without the orbital moment, which opposes the spin and is usually as large or larger. The real moments on neptunium, and their order, may be quite different, or they may vanish.", "Neptunium has no stable isotope, so this crystal is radioactive.", "The formation energy isn't corrected for spin–orbit coupling.", "In our tests on NpO₂ and PuO₂, the gap in r²SCAN+U was 0.9 to 1.4 eV too narrow (against the measured gaps in McCleskey et al., J. Appl. Phys. 113, 013515, 2013).", "r²SCAN+U can choose the wrong magnetic order, or give one to a crystal that really has none."], "caution": "Some of these results are doubtful; see the notes after them.", "structure": {"cell": {"a": 12.112, "b": 6.928, "c": 7.898, "beta": 91.9}, "sites": [["Zn", "4c", 0.25, 0.25, 0], ["Np", "4e", 0, 0.0139, 0.25], ["O", "4e", 0, 0.3754, 0.25], ["O", "8f", 0.1801, 0.4826, 0.5717], ["H", "8f", 0.0571, 0.4541, 0.2002], ["H", "8f", 0.1458, 0.3821, 0.502], ["H", "8f", 0.2304, 0.4166, 0.6527], ["F", "8f", 0.0708, 0.1327, 0.5081], ["F", "8f", 0.1204, 0.2112, 0.8407], ["F", "8f", 0.1711, 0.1431, 0.2016]], "relaxed_in": "r²SCAN+U (U = 1 eV on Np)", "before_relaxation": {"source": "a calculated one from the Open Quantum Materials Database", "left_out_as_compressed": true, "compared_with": "the relaxed cell, which is over 3% larger"}}, "values": {"formation_energy_eV_per_atom": -2.217, "energy_above_hull_meV_per_atom": 0, "band_gap_eV": 2.35, "gap_is_direct": true, "least_direct_gap_eV": 2.35, "density_g_per_cm3": 4.72, "volume_Å3_per_atom": 9.74, "magnetic_order": "antiferromagnetic", "kind_of_order_is_decided_in_this_method": true, "net_moment_μB_per_formula_unit": 0.0, "band_gap_with_spin_orbit_eV": 2.29, "dimensions_of_bonding": 3, "is_polar": false, "nearest_neighbours_Å": {"O–H": 0.97, "H–F": 1.68, "Zn–F": 2.0, "Np–F": 2.24}, "neighbours": {"Zn": "4 F (2 at 2.00 and 2 at 2.02 Å) and 2 O at 2.12 Å [ZnF₄O₂ octahedron, angles 85 to 95°]", "Np": "8 F at 2.24 to 2.35 Å and 1 O at 2.50 Å [NpF₈O tricapped trigonal prism]", "O1": "2 H at 0.97 Å (112° apart) and 1 Np at 2.50 Å", "O2": "2 H at 0.97 and 0.98 Å (106° apart) and 1 Zn at 2.12 Å", "H1": "1 O at 0.97 Å, facing 1 O at 1.88 Å (O–H···O 159°)", "H2": "1 O at 0.97 Å, facing 1 F at 1.95 Å (O–H···F 144°)", "H3": "1 O at 0.98 Å, facing 1 F at 1.68 Å (O–H···F 166°)", "F1": "1 H at 1.95 Å (bonded to another atom) and 2 Np at 2.33 and 2.35 Å (Np–F–Np 115°)", "F2": "1 Zn at 2.00 Å and 1 Np at 2.24 Å", "F3": "1 H at 1.68 Å (bonded to another atom), 1 Zn at 2.02 Å and 1 Np at 2.30 Å"}, "shortest_distances_of_other_pairs_Å": {"Np–Np": 3.95}, "lowest_mixture_of_other_formulas": [{"formula": "ZnF2·4H2O", "space_group": "Pca2_1", "share_of_atoms": 0.662, "formation_energy_eV_per_atom": -1.406, "structure_is_from": "the Materials Project"}, {"formula": "NpF4", "space_group": "C2/c", "share_of_atoms": 0.294, "formation_energy_eV_per_atom": -3.96, "structure_is_from": "OQMD"}, {"formula": "ZnF2", "space_group": "P4_2/mnm", "share_of_atoms": 0.044, "formation_energy_eV_per_atom": -2.605, "structure_is_from": "the Materials Project"}], "energy_above_that_mixture_meV_per_atom": -7}, "notes_on_the_results": {"notes": ["DFT reaches this structure both by itself and after a learned potential has taken the relaxation's first steps. No distortion of lower symmetry was looked for, except any that an order of spins or orbitals brings, so the crystal may be unstable against one.", "The lowest orders that were compared lie within 1 meV per magnetic atom of each other, so in this method the crystal would order only below about 10 K, if at all, unless other pairs of spins couple more strongly.", "Through its 2 O and 4 F, Zn shares corners with 4 Np. Through its 1 O and 8 F, Np shares edges with 2 Np, and corners with 4 Zn.", "The formation energy is relative to hcp Zn, Np's fitted energy, O₂'s fitted energy, H₂ molecules and F₂'s fitted energy.", "Occupations of the f shells' natural orbitals, out of 1 for each spin, with U = 1 eV on Np: Np, majority 1.00 × 2, 0.99, 0.08, 0.07 × 2, 0.06 and minority 0.06 × 2, 0.05 × 2, 0.04, 0.03, 0.02. These 5f orbitals are found without spin–orbit coupling, which would mix them, so the real states are combinations of them.", "The electrons with a U may settle in several states, and this is the lowest that a search found in this cell.", "The band gap is direct, at Γ. The valence bands are as high at the zone-boundary point k = (1, 0, 0), to within 0.01 eV. Here k is in the reciprocal axes of the conventional cell."]}, "run_times": {"relaxation_and_ground_state": ["The learned potential PET-OMat, first guess at the structure, which DFT may not use (34 atoms): 16 s on 4 vCPUs (AMD EPYC).", "r²SCAN+U single point, 20 runs (spin-polarised): from 15 s (34 atoms, 36 k-points, light settings) to 73 s (34 atoms, 135 k-points) on 16 vCPUs, summing to 13 min.", "r²SCAN+U single point, 3 runs (34 atoms, light settings): from 40 s (36 k-points) to 78 s (18 k-points, spin-polarised) on 4 vCPUs (Intel Xeon), summing to 2.9 min.", "r²SCAN+U search for the lowest filling of the orbitals, 4 runs (34 atoms, spin-polarised, light settings): from 35 s (9 k-points) to 6.3 min (15 k-points) on 4 vCPUs (Intel Xeon), summing to 15 min.", "r²SCAN+U relaxation, 3 runs (34 atoms, spin-polarised): from 88 s (3×3×3 k-mesh, 2 steps) to 2.9 min (36 k-points, 9 steps) on 16 vCPUs, summing to 6.7 min.", "r²SCAN+U single point with band energies, 3 runs (34 atoms, spin-polarised): from 35 s (18 k-points, bands at 10 k-points) to 92 s (135 k-points, bands at 75 k-points) on 16 vCPUs (AMD EPYC), summing to 3.2 min.", "r²SCAN+U+SOC single point with band energies (34 atoms, 18 k-points, bands at 10 k-points): 99 s on 16 vCPUs (AMD EPYC).", "Together these used 7.8 vCPU-hours."]}}